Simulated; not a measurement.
{"formula": "SmZn", "space_group": "Pm-3m", "property": "phonon-limited electrical resistivity", "method": {"name": "An attempt at harmonic phonons and their coupling to the electrons by linear response in r²SCAN, without spin–orbit coupling, and then at the Boltzmann equation, whose result our own script scales to the converged plasma energy", "program": "our DFT code", "known_error": "In our tests it gave 0.35 to 1.6 times the measured resistivities of 37 compounds, and typically 0.85 times, but no crystal in those tests has 4f moments."}, "notes": ["The 4f moments of Sm, which would scatter the carriers too, are left out.", "The remaining notes are on the crystal's structure and ground state.", "Sm is calculated as trivalent, with its 4f electrons held in the core, so their moment and levels are left out. Its PAW file is pslibrary's, regenerated with an added f projector that was set by agreement with VASP."], "caution": "Some of these results are doubtful; see the notes after them.", "values": {"resistivity_300K_microohm_cm": null}, "structure": {"cell": {"a": 3.619}, "sites": [["Sm", "1a", 0, 0, 0], ["Zn", "1b", 0.5, 0.5, 0.5]], "relaxed_in": "r²SCAN", "starting_structure": "a measured one from the Crystallography Open Database"}, "ground_state": {"method": "r²SCAN", "program": "our DFT code", "energy_above_hull_meV_per_atom": 0, "magnetic_order_without_4f_moments": "ferromagnetic", "kind_of_order_is_decided_in_this_method": false}, "notes_on_the_results": {"notes": ["No value is given. The ground state has moments, which a run in PBEsol didn't keep, and this calculation is of the crystal without them.", "The run's numbers follow all the same. They may be far off.", "Our DFT code relaxed the crystal again in r²SCAN, where its volume is 0.1% smaller. Linear response gave its harmonic phonons and their coupling to the electrons, on a mesh that stands for a supercell 15 Å wide. The electrons' smearing of 0.4 eV, with which the phonons were calculated, can hide a weak charge-density wave. For the sums over the Fermi surface, the phonons and their coupling were interpolated onto a much denser mesh.", "By the Boltzmann equation, phonons give a perfect crystal 78.0 μΩ cm at 300 K.", "Carriers, in r²SCAN: a plasma energy of 4.06 eV, 1.27 states per eV per atom at the Fermi level, and a root mean square speed of 0.34 × 10⁶ m/s. The density of states is averaged over much less than 0.1 eV, and a mean over that range differs from it.", "Scattering: λ = 1.06, and λ_tr = 1.29 with each collision counted by how much it turns the current. Half of λ_tr comes from phonons under 10.2 meV. The lifetime, by Drude's formula, is 3.81 fs.", "In μΩ cm, the resistivity is 1207 λ_tr over the square of the plasma energy in eV, times 0.98 for how fully 300 K excites the phonons, and times 0.84 for the rest: the current favours the states that scatter least, and the bands change within kT of the Fermi level. With only the temperature and the phonons' excitation changed, as in Ziman's formula, it rises by 0.344% per K at 300 K, and falls to 16.3 μΩ cm at 77 K, where that formula errs high. Half of the resistivity at 77 K comes from phonons under 8.5 meV.", "The mean free path, weighted by the current, is 2.12 nm. That is so short that a real crystal's resistivity would begin to saturate, below this value. A square wire 8 nm wide along an edge of the cubic cell would have 91.9 μΩ cm, if its walls scatter every electron diffusely. Wires in other directions may differ: in our two tests on cubic metals, they gave up to 7% more in NiAl, and about twice as much in ReO₃.", "By Drude's formula, the resistivity is scaled from the plasma energy on the Fermi surface's mesh to the converged one. The mean free path isn't scaled, and its change with the mesh isn't given. With an eighth of the points on the mesh for the Fermi surface, the resistivity comes out within 1%, and the wire's differs by 1%. The density of states on the mesh for the Fermi surface is 8% above the converged one, so λ is probably about as much too high. The figure that is given for the states at the Fermi level is the converged one, and not the mesh's. There were 2 runs, in which the phonons' mesh, the k-points and the Fermi surface's mesh stood for supercells of the following widths. At 15, 46 and 123 Å, the Fermi surface wasn't well resolved, and λ was 1.06. The run at 15, 46 and 164 Å gave this result. The phonons' own mesh wasn't refined. At q = (0.5, 0, 0) and q = (0.5, 0.5, 0) in the reciprocal axes of the cell that is given, where a distortion would double the primitive cell, the phonons are merely interpolated, so an instability there could be missed.", "The remaining notes are on the crystal's structure and ground state.", "The magnetic order is undecided, since the lowest states are too close to rank with confidence. DFT often gives a metal weak moments, outside its 4f shells, that the real one lacks, so this one's may not be real. In the real crystal, ordered 4f spins can induce such weak moments, and set their order."]}, "run_times": {"this_property": ["Our DFT code, r²SCAN single point (2 atoms, 256 k-points): 5 s on 4 vCPUs (Intel Xeon).", "Our DFT code, r²SCAN relaxation, 2 runs (2 atoms): 14 s (2,048 k-points, 4 steps) and 17 s (4,394 k-points, 2 steps) on 4 vCPUs (Intel Xeon).", "Our DFT code, r²SCAN DFPT electron–phonon coupling with its ground state, Boltzmann resistivity and Eliashberg equations, 2 runs (2 atoms, 1,458 k-points, 54-point q-mesh): 2.1 min (27,648-point fine k- and q-mesh) and 3.0 min (65,536-point fine k- and q-mesh) on 16 vCPUs (AMD EPYC).", "Together these used 84 vCPU-minutes."]}}